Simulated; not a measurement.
{"formula": "FePd8", "space_group": "I4/mmm", "property": "optical response and colour of a metal", "method": {"name": "r²SCAN", "program": "dft", "known_error": "In our tests on 21 metals, its reflectance near 633 nm missed the measured one by 4 percentage points in the median, but by 19 to 28 in copper, TiN and AuAl₂, and in an earlier test by 38 in VN."}, "notes": ["The spectrum is that of independent particles, without local fields or spin–orbit coupling. The free electrons' damping isn't calculated, but taken as 0.1 eV. The transitions between bands are smeared by 0.1 eV, and their lifetimes, which would smooth peaks and dips, are left out.", "A reflectance is a flat surface's at normal incidence, and the colour is that of its mirror reflection in daylight. They and ε are means over polarisations. The film is free-standing and has that mean ε, and the sunlight is AM1.5G. The sphere is far smaller than the wavelength, and a value for a range is a mean over photon energy.", "These are the figures of the magnetic order that is given, and can change much with that order. The plasma energy and colour can be far off if the moments are false.", "The lowest plasmon is taken as the first energy at which ε₁ rises through zero with an ε₂ under 2, or under 5 if that zero is sharp. The strongest peak of energy loss can lie far higher.", "The remaining notes are on the crystal's structure and ground state.", "r²SCAN can give a metal moments that are too large, or that the real one lacks, and can choose the wrong order."], "structure": {"cell": {"a": 8.248, "c": 3.885}, "sites": [["Fe", "2a", 0, 0, 0], ["Pd", "8h", 0.337, 0.337, 0], ["Pd", "8i", 0.3293, 0, 0]], "relaxed_in": "r²SCAN", "starting_structure": "a calculated one from the Open Quantum Materials Database"}, "values": {"unscreened_plasma_energy_of_free_electrons_eV": 5.88, "polarisation_of_plasmon_and_onset": "none, as they are those of the mean ε", "lowest_plasmon_eV": 7.96, "interband_onset_eV": null, "reflectance_percent": {"450 nm": 67, "550 nm": 71, "633 nm": 73, "650 nm": 74}, "permittivity_at_633_nm": {"ε1": -18, "ε2": 23}, "interband_ε2": {"0.5 eV": 75, "0.75 eV": 53, "1 eV": 50, "1.25 eV": 44, "1.5 eV": 38, "2 eV": 21, "3 eV": 10, "5 eV": 4.9}, "plasmonic_quality_−ε1/ε2_at_633_nm": 0.81, "colour_CIELAB": {"L*": 87, "a*": 0, "b*": 3, "C*": 3}, "sunlight_absorbed_by_an_opaque_piece_percent": 27, "daylight_through_a_10_nm_film_percent": 19, "width_of_hyperbolic_range_eV": 0.0, "absorption_of_a_small_sphere_in_water_um2_per_um3": {"400 to 700 nm": 14, "700 to 1350 nm": 2.9}, "mean_interband_ε2_from_800_to_2500_nm": 50}, "ground_state": {"method": "r²SCAN", "program": "dft", "energy_above_hull_meV_per_atom": 0, "magnetic_order": "ferromagnetic"}, "notes_on_the_results": {"notes": ["With the transitions between bands, the lowest plasmon lies at 7.96 eV, where the mean ε₁ rises through zero and ε₂, with the free electrons' part, is 1.7. By axis, the lowest plasmons are: none under 8 eV across c and 7.87 eV along c.", "The mean ε₂ of the transitions between bands is already over 1 at 0.3 eV, the lowest energy that is looked at, so no onset is given. A clear window, in which it stays under 1 just above the plasmon, is looked for only where the plasmon lies under 5 eV.", "The absorption of a small sphere of it in water has no strong, clear peak between 0.5 and 5 eV, but rises to 107 μm² per μm³ by 5 eV. The sphere's plasmon needs ε₁ near −3.5 and a small ε₂.", "From 7.88 eV to 8 eV, the highest that is looked at, ε₁ is negative for one polarisation and positive for another. But to count as hyperbolic it has to be larger in size than ε₂ in both, and no such range is 0.05 eV wide. Within that stretch it comes nearest at 7.94 eV, where ε is −0.05 + 1.7i across c and 0.05 + 1.7i along c."]}, "run_times": {"this_property": ["r²SCAN single point with independent-particle optics (9 atoms, 648 k-points, 86 empty bands, spin-polarised): 76 min on 4 vCPUs (AMD EPYC)."]}}